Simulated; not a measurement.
{"formula": "KVO(PO4)", "space_group": "Pna2_1", "property": "effective masses", "method": {"name": "r²SCAN+U without spin–orbit coupling or phonons, as the bare bands' conductivity masses, averaged over each edge's carriers at 300 K", "program": "The DFT code and BoltzTraP2 26.3.1"}, "notes": ["A carrier's mass is the harmonic mean over directions.", "The distance to the next band is the least at one k-point, among the states within 0.1 eV of the edge.", "A density-of-states mass is that of one band with both spins which would hold as many carriers.", "The moments are held in their order, which a real crystal may have lost at 300 K. Another order, even of nearly the same energy, can halve or double a heavy mass.", "These masses can depend strongly on the U, and with the same U two codes differed by a quarter in one of our tests. Real carriers in such a crystal may hop as small polarons, which are left out.", "The remaining notes are on the crystal's structure and ground state.", "r²SCAN+U can choose the wrong magnetic order, or give one to a crystal that really has none.", "A U can give moments to a compound with one d electron that really has none, as it does the metal SrVO₃, and VO₂, whose ions really pair."], "caution": "Some of these results are doubtful; see the notes after them.", "values": {"electron_mass_mₑ": 4.8, "electron_masses_by_direction_mₑ": {"along c": 2.4, "along b": 6.7, "along a": 19}, "electron_density_of_states_mass_mₑ": 3.6, "effective_density_of_conduction_states_at_300_K_per_cm3": 1.7e+20, "conduction_bottom_at": "Γ", "distance_to_the_next_conduction_band_of_its_spin_eV": 0.0, "distance_to_the_conduction_bottom_of_the_other_spin_eV": 0.82, "hole_mass_mₑ": 11, "hole_masses_by_direction_mₑ": {"along c": 7.3, "along a": 14, "along b": 17}, "hole_density_of_states_mass_mₑ": 5.0, "effective_density_of_valence_states_at_300_K_per_cm3": 2.8e+20, "valence_top_at": "Γ", "distance_to_the_next_valence_band_of_its_spin_eV": 0.0, "distance_to_the_valence_top_of_the_other_spin_eV": 1.39}, "structure": {"cell": {"a": 12.765, "b": 6.371, "c": 10.496}, "sites": [["K", "4a", 0.1044, 0.2035, 0], ["K", "4a", 0.1243, 0.7787, 0.2551], ["V", "4a", 0.1258, 0.4945, 0.5655], ["V", "4a", 0.2473, 0.7712, 0.8128], ["P", "4a", 0.0027, 0.3333, 0.3039], ["P", "4a", 0.1807, 0.9976, 0.5499], ["O", "4a", 0.0094, 0.5262, 0.6843], ["O", "4a", 0.0179, 0.4788, 0.4188], ["O", "4a", 0.0929, 0.8103, 0.8203], ["O", "4a", 0.1008, 0.1957, 0.2831], ["O", "4a", 0.1112, 0.188, 0.5793], ["O", "4a", 0.1109, 0.8063, 0.5228], ["O", "4a", 0.2193, 0.5403, 0.6735], ["O", "4a", 0.2261, 0.4545, 0.4227], ["O", "4a", 0.2447, 0.4538, 0.1626], ["O", "4a", 0.2463, 0.5339, 0.9341]], "relaxed_in": "r²SCAN+U (U = 1 eV on V)", "starting_structure": "a measured one from the Crystallography Open Database"}, "ground_state": {"method": "r²SCAN+U", "program": "dft", "energy_above_hull_meV_per_atom": 0, "magnetic_order": "ferromagnetic", "kind_of_order_is_decided_in_this_method": false}, "notes_on_the_results": {"notes": ["The gap of these bands, 1.28 eV, is well under HSE06's, 2.86, but HSE06 can overstate the gaps of such compounds, so either may be the nearer.", "The remaining notes are on the crystal's structure and ground state.", "The magnetic order is undecided, since the lowest states are too close to rank with confidence.", "The gap depends on the order: in r²SCAN+U and on the same k-points, another state, with opposed spins and no net moment, has a gap that is 0.09 eV wider."], "on_the_method": {"known_error": "We have no test on magnets or on bands as narrow as its electrons' and holes', whose masses depend strongly on the functional and the U, and whose real carriers often hop as small polarons."}}, "run_times": {"this_property": ["r²SCAN+U single point with band energies, 8 runs (64 atoms, 54 k-points, spin-polarised): from 86 s (bands at 18 k-points) to 20 min (bands at 251 k-points) on 16 vCPUs, summing to 52 min.", "BoltzTraP2, band interpolation and Boltzmann transport (64 atoms, 16 bands, 421 irreducible k-points): 7 s on 4 vCPUs (Intel Xeon).", "Together these used 14 vCPU-hours."]}}